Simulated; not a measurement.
{"formula": "Mn5Pt6Cu", "space_group": "Immm", "property": "plasma frequency and Fermi velocity", "method": {"name": "r²SCAN", "program": "The DFT code and BoltzTraP2 26.3.1", "known_error": "In our tests on 28 metals, its plasma frequencies missed the measured ones by 13% in the median and were mostly too high, most of all in the magnets Fe and FeSn, at 1.7 and 2.6 times the measured."}, "notes": ["BoltzTraP2 interpolated the bands from 1836 irreducible k-points. The sums over the Fermi surface are at 300 K, without spin–orbit coupling. The plasma frequency is Drude's, unscreened. All electrons are taken to have one mean free path λ, which isn't calculated. Correlations that make electrons heavier are left out.", "These are the figures of the magnetic order that is given, and can change much with that order.", "The remaining notes are on the crystal's structure and ground state.", "r²SCAN can give a metal moments that are too large, or that the real one lacks, and can choose the wrong order.", "r²SCAN's large moments on Mn made several metals' volumes over 5% too large in our tests."], "structure": {"cell": {"a": 3.97, "b": 7.344, "c": 11.921}, "sites": [["Mn", "2a", 0, 0, 0], ["Mn", "4i", 0, 0, 0.3345], ["Mn", "4j", 0.5, 0, 0.1662], ["Pt", "4h", 0, 0.2494, 0.5], ["Pt", "8l", 0, 0.2504, 0.1666], ["Cu", "2d", 0.5, 0, 0.5]], "relaxed_in": "r²SCAN", "starting_structure": "a calculated one from the Alexandria database"}, "values": {"plasma_frequency_eV": 3.09, "rms_fermi_velocity_1e5_m_per_s": 5.49, "resistivity_times_mean_free_path_1e-16_ohm_m2": 30.4, "lowest_plasma_frequency_eV": 2.31, "highest_plasma_frequency_eV": 3.66, "resistivity_times_mean_free_path_along_best_axis_1e-16_ohm_m2": 22.7, "resistivity_times_mean_free_path_along_worst_axis_1e-16_ohm_m2": 45.8}, "ground_state": {"method": "r²SCAN", "program": "dft", "energy_above_hull_meV_per_atom": 0, "magnetic_order": "antiferromagnetic"}, "notes_on_the_results": {"notes": ["The plasma frequency is 3.66 eV along a, 3.16 along c and 2.31 along b, with a root mean square of 3.09. On their own k-mesh, these sums have 0.18 states per eV and atom at the Fermi level.", "The resistivity times λ is 22.7 × 10⁻¹⁶ Ω m² along a, 30.6 along c and 45.8 along b, with a harmonic mean of 30.4."]}, "run_times": {"this_property": ["r²SCAN single point with band energies, 23 runs (24 atoms, 270 k-points, spin-polarised): from 23 s (bands at 48 k-points) to 4.2 min (bands at 160 k-points) on 16 vCPUs, summing to 45 min.", "BoltzTraP2, band interpolation and Boltzmann transport, 5 runs (24 atoms): from 6 s (20 bands, 48 irreducible k-points) to 27 s (22 bands, 1,836 irreducible k-points) on 4 vCPUs (AMD EPYC), summing to 60 s.", "Together these used 12 vCPU-hours."]}}